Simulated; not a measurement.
{"formula": "Ag3ReBr8", "space_group": "C222", "property": "Bader charges", "method": {"name": "r²SCAN+rVV10, with Bader's analysis of the density", "program": "our DFT code", "known_error": "In our tests on over 100 crystals, our DFT code's and VASP's mean charges of an element differed by 0.01 e in the median, and by about 0.3 e at most, in perchlorates, where our DFT code's match a calculation with all the electrons."}, "notes": ["A Bader charge is not an oxidation state: in a salt it's usually smaller, and in an alloy it also counts how the atoms share the space.", "Our own script averages the atoms' charges, and gives any maximum of the density on a bond between two like atoms of a non-metal or metalloid to those atoms.", "Electrons between the atoms, as in an electride, count as an atom's unless the density has a maximum there.", "The values leave out spin–orbit coupling.", "The remaining notes are on the crystal's structure and ground state.", "Without a U, r²SCAN+rVV10 can turn an insulating oxide or halide with moments into a metal.", "The magnetic orders were compared without spin–orbit coupling, which is strong on Re, and can change which is lowest.", "r²SCAN+rVV10 can give a metal moments that are too large, or that the real one lacks, and can choose the wrong order."], "values": {"mean_charges_e": {"Ag": 0.58, "Re": 1.49, "Br": -0.4}, "mean_basin_volumes_Å3": {"Ag": 19.2, "Re": 14.8, "Br": 32.5}}, "structure": {"cell": {"a": 7.439, "b": 11.121, "c": 8.101}, "sites": [["Ag", "2a", 0, 0, 0], ["Ag", "4k", 0.25, 0.25, 0.7621], ["Re", "2d", 0, 0, 0.5], ["Br", "4g", 0, 0.2381, 0], ["Br", "4h", 0, 0.2271, 0.5], ["Br", "8l", 0.2417, -0.0048, 0.7159]], "relaxed_in": "r²SCAN+rVV10", "starting_structure": "a calculated one from the Alexandria database"}, "ground_state": {"method": "r²SCAN+rVV10", "program": "our DFT code", "energy_above_hull_meV_per_atom": 19, "magnetic_order": "antiferromagnetic"}, "notes_on_the_results": {"notes": ["The remaining notes are on the crystal's structure and ground state.", "The ground state's Fermi level lies about 0.5 eV below a gap of about 0.6 eV, with 2 holes between them for every 24 atoms."]}, "run_times": {"this_property": ["Our DFT code, r²SCAN+rVV10 single point with Bader charges (24 atoms, 144 k-points, spin-polarised): 1.9 min on 16 vCPUs (Intel Xeon)."]}}